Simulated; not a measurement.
{"formula": "NiSnF6", "space_group": "C2/m", "property": "relaxed structure and formation energy", "method": {"name": "r²SCAN+U (U = 2.4 eV on Ni)", "program": "dft", "known_error": "On oxides and halides with a U in our tests, it missed measured formation enthalpies by 0.03 eV per atom and volumes by 1% on average. Its competing phases and elements may have used any of our builds. Put on one zero, their energies agreed within 0.13 meV per atom in nine of ten, but about one magnetic run in fifty ended in another state."}, "notes": ["The values with spin–orbit coupling rest on a further run, with no atom moved and the spins started along c. All the others leave it out.", "The hull is built from a list of measured and predicted phases of these elements, in the same method. Most of those were relaxed by a learned potential and then loosely by DFT, which in a few left the potential's cell as it was.", "The energies of the metals with a U, and of O₂, F₂ and Cl₂, each have a shift that is fitted to measured formation enthalpies.", "In our tests on fluorides of Cr and Co, the method favoured the metal's higher valence by about 0.2 eV per metal atom, which bears on the energy above the hull.", "A label such as F1 counts that element's sites, in the structure's order.", "The formation energy is relative to Ni's fitted energy, grey Sn and F₂'s fitted energy.", "Its gap is called direct or indirect in the zone of the magnetic cell, which is twice as large as the crystal's primitive cell and folds its bands.", "In our tests on five chlorides and bromides, the gap in r²SCAN with a U was up to 1.5 eV too narrow. We have tested no fluoride, whose gap may be several eV too narrow.", "r²SCAN+U can choose the wrong magnetic order, or give one to a crystal that really has none."], "structure": {"cell": {"a": 9.22, "b": 5.598, "c": 5.304, "beta": 125.11}, "sites": [["Ni", "2a", 0, 0, 0], ["Sn", "2d", 0, 0.5, 0.5], ["F", "4i", 0.2523, 0, 0.1313], ["F", "8j", 0.0603, 0.2518, 0.3119]], "relaxed_in": "r²SCAN+U (U = 2.4 eV on Ni)", "before_relaxation": {"source": "a calculated one from the Alexandria database", "space_group": "C2/m", "cell": {"a": 8.682, "b": 5.778, "c": 5.121, "beta": 120.23}, "sites": [["Ni", "2a", 0, 0, 0], ["Sn", "2d", 0, 0.5, 0.5], ["F", "4i", 0.2598, 0, 0.1201], ["F", "8j", 0.0703, 0.2512, 0.3118]]}}, "values": {"formation_energy_eV_per_atom": -2.575, "energy_above_hull_meV_per_atom": 12, "band_gap_eV": 4.44, "gap_is_direct": false, "least_direct_gap_eV": 4.48, "density_g_per_cm3": 4.32, "volume_Å3_per_atom": 14.0, "magnetic_order": "antiferromagnetic", "kind_of_order_is_decided_in_this_method": true, "net_moment_μB_per_formula_unit": 0.0, "formation_energy_with_spin_orbit_eV_per_atom": -2.572, "band_gap_with_spin_orbit_eV": 4.42, "dimensions_of_bonding": 3, "is_polar": false, "nearest_neighbours_Å": {"Sn–F": 1.97, "Ni–F": 1.99}, "neighbours": {"Ni": "6 F (4 at 1.99 and 2 at 2.01 Å) [NiF₆ octahedron]", "Sn": "6 F (4 at 1.97 and 2 at 1.98 Å) [SnF₆ octahedron]", "F1": "1 Sn at 1.98 Å and 1 Ni at 2.01 Å (Sn–F–Ni 142°)", "F2": "1 Sn at 1.97 Å and 1 Ni at 1.99 Å (Sn–F–Ni 153°)"}, "shortest_distances_of_other_pairs_Å": {"Ni–Sn": 3.77}, "lowest_mixture_of_other_formulas": [{"formula": "SnF4", "space_group": "I4/mmm", "share_of_atoms": 0.625, "formation_energy_eV_per_atom": -2.639, "structure_is_from": "the Materials Project"}, {"formula": "NiF2", "space_group": "P4_2/mnm", "share_of_atoms": 0.375, "formation_energy_eV_per_atom": -2.309, "structure_is_from": "the Materials Project"}], "energy_above_that_mixture_meV_per_atom": -60}, "measured": ["Measured on NiSnF6 (R-3): volume 13.18 Å³/atom (diffraction)."], "notes_on_the_results": {"notes": ["DFT reaches this structure both by itself and after a learned potential has taken the relaxation's first steps. No distortion of lower symmetry was looked for, except any that an order of spins or orbitals brings, so the crystal may be unstable against one.", "Through its 6 F, Ni shares corners with 6 Sn. Through its 6 F, Sn shares corners with 6 Ni.", "The crystal lies 12 meV per atom above another structure of this formula, one from the Materials Project in space group R-3. That structure has a formation energy of −2.587 eV per atom and 12.9 Å³ per atom, and is listed with 8 atoms in its primitive cell. On its own mesh of k-points, that structure's gap is 4.4 eV in r²SCAN+U (a full calculation may find another magnetic order, and a gap that differs by about 1 eV). The Materials Project or the COD lists a sample in that space group.", "Occupations of the d shells' natural orbitals, out of 1 for each spin, with U = 2.4 eV on Ni: Ni, majority 1.00 × 3, 0.99 × 2 and minority 1.00 × 3, 0.09 × 2."]}, "run_times": {"relaxation_and_ground_state": ["The learned potential PET-OMat, first guess at the structure, which DFT may not use (8 atoms): 9 s on 4 vCPUs (AMD EPYC).", "r²SCAN+U single point, 14 runs: from 8 s (8 atoms, 75 k-points, spin-polarised, light settings) to 15 s (8 atoms, 288 k-points, spin-polarised, light settings) on 4 vCPUs (AMD EPYC), summing to 2.5 min.", "r²SCAN+U single point, 8 runs (spin-polarised): from 6 s (16 atoms, 48 k-points, light settings) to 18 s (16 atoms, 192 k-points) on 16 vCPUs (AMD EPYC), summing to 76 s.", "r²SCAN+U relaxation, 3 runs (8 atoms, spin-polarised): from 10 s (60 k-points, 2 steps) to 21 s (72 k-points, 7 steps) on 4 vCPUs (AMD EPYC), summing to 48 s.", "r²SCAN+U relaxation, 2 runs (16 atoms, spin-polarised): 6 s (48 k-points, 2 steps) and 8 s (40 k-points, 7 steps) on 16 vCPUs (AMD EPYC).", "r²SCAN+U single point with band energies, 2 runs (16 atoms, 192 k-points, spin-polarised): 18 s (bands at 37 k-points) and 28 s (bands at 154 k-points) on 16 vCPUs (AMD EPYC).", "r²SCAN+U single point with band energies (16 atoms, 24 k-points, bands at 13 k-points, spin-polarised): 19 s on 4 vCPUs (AMD EPYC).", "r²SCAN+U+SOC single point with band energies (16 atoms, 24 k-points, bands at 13 k-points): 15 s on 16 vCPUs (AMD EPYC).", "Together these used 55 vCPU-minutes."]}}